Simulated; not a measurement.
{"formula": "Sr3Ca5Mn8O23", "space_group": "Pm", "property": "Bader charges", "method": {"name": "r²SCAN+U (U = 1.7 eV on Mn), with Bader's analysis of the density", "program": "our DFT code", "known_error": "In our tests on over 100 crystals, our DFT code's and VASP's mean charges of an element differed by 0.01 e in the median, and by about 0.3 e at most, in perchlorates, where our DFT code's match a calculation with all the electrons."}, "notes": ["Sites are numbered by element in the order of the structure's list, and are given only where an element's atoms differ by 0.05 e or more.", "A Bader charge is not an oxidation state: in a salt it's usually smaller, and in an alloy it also counts how the atoms share the space.", "Our own script averages the atoms' charges, and gives any maximum of the density on a bond between two like atoms of a non-metal or metalloid to those atoms.", "Electrons between the atoms, as in an electride, count as an atom's unless the density has a maximum there.", "The remaining notes are on the crystal's structure and ground state.", "r²SCAN+U can choose the wrong magnetic order, or give one to a crystal that really has none."], "caution": "The crystal's structure or ground state is in some doubt; see the notes after the results.", "structure": {"cell": {"a": 7.504, "b": 7.69, "c": 7.488, "beta": 89.88}, "sites": [["Sr", "1a", 0, 0, 0], ["Sr", "1a", -0.0042, 0, 0.5164], ["Sr", "1b", 0.0081, 0.5, 0.0147], ["Ca", "1a", 0.479, 0, 0.99], ["Ca", "1a", 0.479, 0, 0.5006], ["Ca", "1b", 0.0204, 0.5, 0.5254], ["Ca", "1b", 0.4943, 0.5, 0.5388], ["Ca", "1b", 0.5006, 0.5, 0.0127], ["Mn", "2c", 0.2541, 0.249, 0.2619], ["Mn", "2c", 0.252, 0.2515, 0.7613], ["Mn", "2c", 0.7408, 0.2655, 0.267], ["Mn", "2c", 0.7461, 0.2491, 0.7603], ["O", "1a", 0.2215, 0, 0.2781], ["O", "1a", 0.2689, 0, 0.7465], ["O", "1a", 0.7289, 0, 0.7918], ["O", "1b", 0.2389, 0.5, 0.769], ["O", "1b", 0.286, 0.5, 0.2449], ["O", "1b", 0.6931, 0.5, 0.289], ["O", "1b", 0.7621, 0.5, 0.7238], ["O", "2c", 0.2279, 0.2357, 0.0119], ["O", "2c", 0.2856, 0.267, 0.5111], ["O", "2c", 0.5003, 0.2735, 0.7949], ["O", "2c", 0.5037, 0.1977, 0.2315], ["O", "2c", 0.7146, 0.2062, 0.5089], ["O", "2c", 0.775, 0.264, 0.0167], ["O", "2c", 0.9949, 0.2737, 0.2957], ["O", "2c", 0.9998, 0.2416, 0.7354]], "relaxed_in": "r²SCAN+U (U = 1.7 eV on Mn)", "starting_structure": "a calculated one from the Materials Project"}, "values": {"mean_charges_e": {"Sr": 1.61, "Ca": 1.61, "Mn": 1.94, "O": -1.24}, "charges_of_unlike_sites_e": {"Mn1": 1.98, "Mn2": 1.98, "Mn3": 1.82, "Mn4": 1.99, "O1": -1.23, "O2": -1.26, "O3": -1.23, "O4": -1.24, "O5": -1.25, "O6": -1.17, "O7": -1.25, "O8": -1.23, "O9": -1.24, "O10": -1.22, "O11": -1.21, "O12": -1.22, "O13": -1.25, "O14": -1.27, "O15": -1.25}, "mean_basin_volumes_Å3": {"Sr": 15.0, "Ca": 11.3, "Mn": 7.2, "O": 11.9}}, "ground_state": {"method": "r²SCAN+U", "program": "our DFT code", "energy_above_hull_meV_per_atom": 50, "magnetic_order": "ferrimagnetic", "kind_of_order_is_decided_in_this_method": false}, "notes_on_the_results": {"notes": ["The remaining notes are on the crystal's structure and ground state.", "The magnetic order is undecided, since the lowest states are too close to rank with confidence.", "The crystal comes out as a metal with its U, which suits insulators: a U favours moments, and an order of charges or orbitals that would open a gap can be missed."]}, "run_times": {"this_property": ["Our DFT code, r²SCAN+U single point with Bader charges (39 atoms, 200 k-points, spin-polarised): 5.2 min on 16 vCPUs (AMD EPYC)."]}}